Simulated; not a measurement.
{"formula": "Ba2AlSbSe5", "space_group": "Cmc2_1", "property": "band gap under pressure", "method": {"name": "r²SCAN+rVV10, from cells of slightly less and more volume with the shape and atoms relaxed, at 0 K", "program": "dft", "known_error": "In our tests of r²SCAN on nine mostly stiff crystals without moments, the gap's dE/d ln V was on average 1.0 eV from the measured one and its dE/dP 7 meV per GPa, though a soft crystal's error per GPa can be many times that."}, "notes": ["The slopes leave out spin–orbit coupling, which can change them.", "The remaining notes are on the crystal's structure and ground state.", "The gap in r²SCAN+rVV10 is typically 20 to 30% too narrow, by our tests."], "caution": "Some of these results are doubtful; see the notes after them.", "structure": {"cell": {"a": 4.199, "b": 18.597, "c": 13.451}, "sites": [["Ba", "4a", 0, 0.1157, 0], ["Ba", "4a", 0, 0.1297, 0.3587], ["Al", "4a", 0, 0.4472, 0.2663], ["Sb", "4a", 0, 0.2039, 0.6548], ["Se", "4a", 0, 0.0251, 0.6747], ["Se", "4a", 0, 0.291, 0.0149], ["Se", "4a", 0, 0.3207, 0.3102], ["Se", "4a", 0, 0.3435, 0.6776], ["Se", "4a", 0, 0.494, 0.9211]], "relaxed_in": "r²SCAN+rVV10", "starting_structure": "a calculated one from the Alexandria database"}, "values": {"gap_slope_with_pressure_meV_per_GPa": -23.0, "gap_slope_with_log_volume_eV": 0.94, "least_direct_gap_slope_with_log_volume_eV": 0.07, "hydrostatic_bulk_modulus_GPa": 40.9}, "ground_state": {"method": "r²SCAN+rVV10", "program": "dft", "energy_above_hull_meV_per_atom": 13, "band_gap_eV": 1.6, "band_gap_with_spin_orbit_eV": 1.53, "magnetic_order": "none"}, "notes_on_the_results": {"notes": ["With 2% less and more volume (steps of 0.02 in ln V), and the shape and atoms relaxed, the pressure changes by +0.86 and −0.78 GPa, which is a bulk modulus of 40.9 GPa. Each 1% of volume changes a by 0.21%, b by 0.38% and c by 0.41%.", "The r²SCAN+rVV10 gap changes by −19 meV when squeezed and by +19 meV when stretched, so dE/d ln V is 0.94 eV and dE/dP is −23.0 meV per GPa.", "The least direct gap changes by −1 meV when squeezed and by +2 meV when stretched, so its dE/d ln V is 0.07 eV and its dE/dP is −1.7 meV per GPa.", "A slope of under 1 eV in the volume is within the method's error, so even its sign is unsure."]}, "run_times": {"this_property": ["r²SCAN+rVV10 relaxation in a fixed cell, 8 runs (18 atoms, 80 k-points): from 33 s (3 steps) to 67 s (7 steps) on 16 vCPUs (AMD EPYC), summing to 6.3 min.", "r²SCAN+rVV10 single point with band energies, 3 runs (18 atoms, 20 k-points): from 14 s (bands at 24 k-points) to 25 s (bands at 58 k-points) on 16 vCPUs (AMD EPYC), summing to 54 s.", "Together these used 1.9 vCPU-hours."]}}